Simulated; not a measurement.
{"formula": "ZnNiPuO6", "space_group": "C2/c", "property": "refractive index and optical absorption", "method": {"name": "r²SCAN+U by independent particles, moved to HSE06's gap, without excitons, local fields, phonons or spin–orbit coupling", "program": "dft", "known_error": "We have no test on magnets, and in our tests on 54 other crystals with direct gaps over 1.2 eV, it missed the refractive index measured below the gap by 3% on average."}, "notes": ["Spin–orbit coupling, which is left out, splits a partly filled f shell, and may change the gap and this spectrum markedly.", "The onsets share the error of HSE06's gap. We have no test on such magnets, and in our tests on four magnetic dioxides of actinides HSE06 missed the measured gap by 0.3 eV on average.", "The remaining notes are on the crystal's structure and ground state.", "A partly filled 5f shell has several states in r²SCAN, and a calculation can end in one that is up to 0.1 eV per atom above the lowest, with another gap and another ranking of the magnetic orders. An order of the 5f electrons can distort a crystal far more here than it really does: in our tests it strained a cubic one by 3.5%.", "r²SCAN puts the filled 5f levels of plutonium too high and the empty ones too low, so the real gap may be much wider than r²SCAN's, as it was by 1.5 to 2 eV in our tests of three dioxides.", "r²SCAN+U can choose the wrong magnetic order, or give one to a crystal that really has none."], "caution": "Some of these results are doubtful; see the notes after them.", "structure": {"cell": {"a": 5.235, "b": 8.525, "c": 9.055, "beta": 90.85}, "sites": [["Zn", "4a", 0, 0, 0], ["Ni", "4e", 0, 0.323, 0.25], ["Pu", "4e", 0, 0.6633, 0.25], ["O", "8f", 0.1439, 0.4879, 0.3684], ["O", "8f", 0.1585, 0.1676, 0.3653], ["O", "8f", 0.1595, 0.1751, 0.8717]], "relaxed_in": "r²SCAN+U (U = 2.4 eV on Ni)", "starting_structure": "a calculated one from the Alexandria database"}, "values": {"refractive_index_at_long_wavelengths": 2.61, "electronic_permittivity": 6.83, "refractive_index_at_589_nm": 2.98, "refractive_index_at_589_nm_by_polarisation": {"at 18° from c": 2.68, "at 19° from a": 2.98, "along b": 3.25}, "birefringence_at_long_wavelengths": 0.418, "birefringence_at_589_nm": 0.579, "abbe_number": null, "onset_of_direct_absorption_at_1_per_μm_eV": 2.23, "onset_above_band_gap_eV": 0.04, "onset_of_direct_absorption_at_10_per_μm_eV": 2.5, "direct_absorption_at_589_nm_per_μm": 0, "efficiency_of_an_ideal_solar_cell_0.5_μm_thick_by_direct_absorption_percent": 17.5}, "ground_state": {"method": "r²SCAN+U", "program": "dft", "energy_above_hull_meV_per_atom": 126, "magnetic_order": "antiferromagnetic"}, "notes_on_the_results": {"notes": ["Every transition is moved up by 1.32 eV, which makes the least direct gap 2.21 eV, as in HSE06. That is also its band gap, to within 0.02 eV.", "The transition across r²SCAN+U's least direct gap is forbidden or nearly so: its Kane energy 2|p|²/m is under 0.01 eV. No transition at that point up to 3.0 eV higher has a mean Kane energy of 1 eV.", "The polarisations' onsets lie close together: their spread, from where one reaches 1 per μm to where all do, is 0.06 eV.", "Up to 9 eV, the mean ε₂, smoothed by 0.1 eV, has peaks of 5.9 at 3.6 eV, 7.1 at 5.3 eV and 6.7 at 6.2 eV.", "The mean index rises by 0.2376 from 656 to 486 nm, for an Abbe number of 8.3, which doesn't count, since the crystal absorbs at or near those wavelengths.", "Sunlight (AM1.5G) offers 10.8 mA/cm² above the band gap of 2.19 eV, of which a film 500 nm thick on a mirror, with no reflection at its front, absorbs 10.1. With only the radiative loss of a perfect absorber with that gap, a film's efficiency would be 17.5%. That is as uncertain as the absorption near the edge.", "The shift exceeds the gap that it corrects, so the strength of the absorption near the edge is uncertain. Where that absorption is strong, the index is uncertain too, even at long wavelengths. In a magnet one shift for all transitions is crude, and those within an ion's own shell, which colour many such crystals, are missing. With Pu, spin–orbit coupling could lower the edge by anything from almost nothing to about 1.2 eV, and no value from this spectrum is corrected for that. If p, d or f levels of Pu form a band edge, spin–orbit coupling mixes them, which can brighten a weak or forbidden transition, though not one that parity forbids. r²SCAN+U misplaces the f levels of Pu, so the transitions from or to them are unreliable.", "The remaining notes are on the crystal's structure and ground state.", "The crystal's relaxation began in space group P-31c with 18 atoms in the primitive cell, and didn't keep that symmetry.", "The ground state's moments on plutonium are the spins alone, without the orbital moments that spin–orbit coupling brings. The real moments on plutonium, and their order, may be quite different, or they may vanish."]}, "run_times": {"this_property": ["HSE06 single point with band energies, 2 runs (36 atoms, 16 k-points, bands at 7 k-points, spin-polarised): 13 to 36 min each on 16 vCPUs.", "PBEsol+U single point, 2 runs (36 atoms, 12 k-points, spin-polarised): 45 to 62 s each on 4 vCPUs (Intel Xeon).", "PBEsol+U search for the lowest filling of the orbitals (36 atoms, 12 k-points, spin-polarised, light settings): 4.3 min on 4 vCPUs (Intel Xeon).", "r²SCAN+U single point with independent-particle optics, 2 runs (36 atoms, 128 k-points, spin-polarised): 75 s (1 k-point for the optics, 113 empty bands) and 25 min (162 empty bands, k·p interpolation between the k-points) on 16 vCPUs (AMD EPYC).", "Together these used 20 vCPU-hours."]}}